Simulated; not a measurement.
{"formula": "InGaN2", "space_group": "I-42d", "property": "point defect", "of": {"defect": "C on N's site"}, "method": {"name": "r²SCAN supercell at one k-point, searched from several starting structures in PBEsol, relaxed in VASP, given its energies by single points in our DFT code, corrected for its size, and set against HSE06's band edges", "program": "VASP 6.6.1 for the supercells' structures, with our DFT code for their energies, our DFT code for the band edges and the permittivity, and pydefect 0.10.1 for the correction", "known_error": "Twenty-four acceptors' levels were 0.26 eV from measured ones on average, and mostly too deep; formation energies were 0.5 eV off for Schottky and Frenkel pairs, nearly all in halides, and a like calculation of neutral oxygen vacancies was 0.8 eV off. All those tests but the oxygen vacancies' had VASP's energies for the supercells, and not our DFT code's. The cells weren't relaxed again in our DFT code, which would usually change the energies only slightly. A capture's relaxation and emission peak are more sensitive to that."}, "notes": ["Charges from +3 to −1 were calculated, in a supercell of 64 atoms whose images lie 9.5 Å apart. There, at one mean-value k-point, away from Γ, VASP relaxed 19 defect structures with PBEsol, and then, with r²SCAN, the best at each charge that the defect held. A relaxation stops, often at its first step in the second functional, once it is predicted to gain under 4 meV more in the first or 8 meV in the second, and that gain is counted. One that runs out of steps may have up to 50 meV left. The size correction (after Kumagai and Oba) uses a static permittivity of 12.0 to 12.3 by axis.", "Each charge's spin was chosen at a k-point that splits degenerate levels, and in PBEsol unless another came close there, so a higher one may be the true one. Only the nearest neighbours are listed, so longer bonds may be left out."], "caution": "Some of these results are doubtful; see the notes after them.", "structure": {"cell": {"a": 4.771, "c": 9.364}, "sites": [["In", "4a", 0, 0, 0], ["Ga", "4b", 0, 0, 0.5], ["N", "8d", 0.2863, 0.25, 0.125]], "relaxed_in": "r²SCAN", "starting_structure": "a calculated one from the Alexandria database"}, "values": {"host_band_gap_eV": 1.5, "stable_charges": null, "transition_levels": [{"charges": "+3/0", "above_valence_band_eV": null, "below_conduction_band_eV": null}, {"charges": "0/-1", "above_valence_band_eV": 0.97, "below_conduction_band_eV": 0.53}], "formation_energy_with_fermi_level_at_valence_band_top_eV": {"+3": null, "+2": 3.17, "+1": null, "0": 3.22, "-1": 4.19}, "formation_energy_with_fermi_level_in_mid_gap_eV": 3.22, "growth_for_these_energies": {"chemical_potentials_from_elements_at_0_K_eV": {"C": 0.0, "N": -0.2}, "in_equilibrium_with": ["the phases into which the crystal would decompose, in its place", "elemental C", "elemental In", "solid InN from the Materials Project"]}, "unpaired_electrons": {"+3": null, "0": 1, "-1": 0}, "capture_of_a_carrier": {"charge_before": -1, "captures": "hole", "zero_phonon_line_eV": 0.97, "relaxation_energy_eV": null, "mean_phonon_energy_meV": null, "huang_rhys_factor": null, "classical_barrier_to_nonradiative_capture_eV": null, "emission_peak_if_radiative_eV": null, "emission_width_at_300_K_eV": null}}, "ground_state": {"method": "r²SCAN", "program": "our DFT code", "energy_above_hull_meV_per_atom": 33, "magnetic_order": "none"}, "notes_on_the_results": {"notes": ["Aligned by the mean electrostatic potential, HSE06's valence-band top lies 0.52 eV below r²SCAN's, and its conduction-band bottom 0.20 eV above r²SCAN's, whose gap is 0.78 eV with the supercell's settings. Unless it is said below, a deep level stays put while those edges move, so its depth changes by that edge's shift.", "The formation energies and levels are from single points in our DFT code with r²SCAN, at the same k-point, on the structures that VASP relaxed: the perfect cell's and the defect's at charges of +3, +2, +1, 0 and −1. The elements' energies are our DFT code's too, as the chemical potentials are. The structures, the spins, the orbitals that decide which states count and the relaxation that follows a capture are VASP's. So are r²SCAN's own gap and band edges above.", "At a charge of −1, it has 2 Ga at 1.95 Å and 2 In at 2.14 Å, where N had 2 Ga at 1.96 Å and 2 In at 2.16 Å. At a charge of 0, with one unpaired electron and 37% of the atoms' spin on one C, it has 2 Ga at 1.97 Å and 2 In at 2.21 Å, where N had 2 Ga at 1.96 Å and 2 In at 2.16 Å. At a charge of +3, with two unpaired electrons and 49% of the atoms' spin on one C and one N, it has 1 N at 1.35 Å, 1 Ga at 2.08 Å and 1 In at 2.32 Å, where N had 2 Ga at 1.96 Å and 2 In at 2.16 Å (of which 1 In is now 3.29 Å away and 1 Ga is now 2.16 Å away), and lies 1.0 Å off the site, and one N atom has moved 0.9 Å towards the defect's site.", "By these energies the crystal can't form from N₂ at 1000 K and 1 bar (−1.03 eV for N), so, of the growths that its competing phases allow, the one that needs the least of that gas is taken, whether or not it is the best. These energies put the crystal 33 meV per atom above its competing phases of other formulas, so it is taken as level with them, which narrows the chemical potentials' range or fixes them.", "At a charge of −1 the defect can capture a hole from the valence-band top, which frees 0.97 eV. The energy that the atoms then give to phonons is uncertain, since before they move the captured carrier may lie partly in a band, so it isn't given, and nor is what follows from it. Any error in HSE06's gap passes into these energies.", "With two or more holes, this defect may have a lower structure than the search found, since the atoms around it can then bond or move in more ways than were tried. So the values that this is likeliest to change aren't given, and the others are for the structures that were found.", "The remaining notes are on the crystal's structure and ground state.", "At its size, the gap in r²SCAN is typically 20 to 40% too narrow, by our tests, and can be under half the real one."]}, "run_times": {"this_property": ["Our DFT code, r²SCAN single point, 7 runs: from 7 s (8 atoms, 5×5×5 k-mesh) to 74 s (64 atoms, 1 k-point, spin-polarised, charged cell) on 4 vCPUs, summing to 5.0 min.", "Our DFT code, HSE06 single point (8 atoms, 147 k-points): 8.5 min on 16 vCPUs (AMD EPYC).", "Our DFT code, r²SCAN single point with band energies (8 atoms, 6×6×6 k-mesh, bands at 4 k-points): 8 s on 4 vCPUs (AMD EPYC).", "Our DFT code, r²SCAN DFPT Γ-point phonons, permittivity and Born charges with their ground state (8 atoms, 400 k-points, further k-points of its own for the field's response): 30 s on 16 vCPUs (AMD EPYC).", "pydefect, finite-size charge corrections, 25 runs: 2 to 4 s each on 4 vCPUs (AMD EPYC), summing to 68 s.", "Its runs, timed or not, include those on the perfect crystal, and any on an element, but not those behind its hull of competing phases."]}}